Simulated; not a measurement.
{"formula": "CrSi2", "space_group": "P6_222", "property": "relaxed structure and ground state", "method": {"name": "rev-vdW-DF2", "program": "VASP 6.6.1", "in_general": "The crystal is relaxed with density functional theory in VASP, a plane-wave PAW code, using rev-vdW-DF2, a nonlocal van der Waals functional, with spin. DFT starts from a learned potential's guess (PET-MAD or PET-OMat) where that lies near the starting structure, and from the starting structure too where the guess goes far. A few collinear magnetic orders are tried wherever a moment survives, and the relaxation keeps the starting symmetry unless such an order lowers it. All this is at 0 K, for perfectly ordered crystals, without zero-point energy, spin–orbit coupling or a Hubbard U. VASP gives the energies, forces and stresses, and our own optimiser moves the atoms and the cell, with the stress corrected for the finite cutoff."}, "structure": {"cell": {"a": 4.4, "c": 6.35}, "sites": [["Cr", "3c", 0.5, 0, 0], ["Si", "6i", 0.1663, 0.3326, 0]], "relaxed_in": "rev-vdW-DF2", "starting_structure": "a measured one from the Crystallography Open Database", "before_relaxation": {"space_group": "P6_222", "cell": {"a": 4.422, "c": 6.351}, "sites": [["Cr", "3c", 0.5, 0, 0], ["Si", "6i", 0.1667, 0.3334, 0]]}}, "values": {"volume_Å3_per_atom": 11.83, "density_g_per_cm3": 5.06, "formation_energy_eV_per_atom": -0.326, "band_gap_eV": 0.35, "least_direct_gap_eV": 0.53, "magnetic_order": "none"}, "measured": ["Measured at an unlisted temperature: a = 4.422 Å and c = 6.351 Å (Arkiv foer Kemi, Mineralogi och Geologi, A 11, 1, 1934; COD 1010033). Cells that old were often given in kX units, and so may be 0.2% too short. The relaxed volume is 1.0% smaller. In the measured cell, the relaxed fractional coordinates put every atom within 0.01 Å of its measured place."], "notes_on_the_results": {"notes": ["Relaxed CrSi₂: space group P6_222, 9 atoms in the primitive cell, 11.83 Å³ per atom, 5.06 g/cm³", "Neighbours: Cr has 10 Si (4 at 2.47 and 6 at 2.54 Å) and 4 Cr at 3.05 Å. Si has 5 Si (2 at 2.47 and 3 at 2.54 Å) and 5 Cr (2 at 2.47 and 3 at 2.54 Å).", "Formation energy: −0.326 eV per atom, from antiferromagnetic bcc Cr (space group Im-3m) and Si (space group Fd-3m).", "Magnetism: no moments survive from a start with parallel spins.", "Band gap (rev-vdW-DF2): 0.35 eV, indirect, from L to M. The least direct gap is 0.53 eV, at L."]}, "run_times": {"this_calculation": ["VASP, rev-vdW-DF2 single point, 3 runs (9 atoms): from 36 s (48 k-points, spin-polarised, light settings) to 48 s (288 k-points) on 16 vCPUs, summing to 2.0 min.", "The learned potential PET-OMat, finite-difference Hessian to precondition DFT's relaxation (9 atoms): 8 s on 4 vCPUs (Intel Xeon).", "VASP, rev-vdW-DF2 relaxation (9 atoms, 108 k-points, 3 steps): 1.9 min on 16 vCPUs (Intel Xeon).", "VASP, rev-vdW-DF2 single point with band energies (9 atoms, 245 k-points, bands at 131 k-points): 86 s on 16 vCPUs (Intel Xeon).", "Together these used 86 vCPU-minutes."]}}